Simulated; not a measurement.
{"formula": "Zn2SiO4", "space_group": "R-3", "property": "relaxed structure and ground state", "method": {"name": "rev-vdW-DF2", "program": "VASP 6.6.1", "in_general": "The crystal is relaxed with density functional theory in VASP, a plane-wave PAW code, using rev-vdW-DF2, a nonlocal van der Waals functional, with spin. DFT starts from a learned potential's guess (PET-MAD or PET-OMat) where that lies near the starting structure, and from the starting structure too where the guess goes far. A few collinear magnetic orders are tried wherever a moment survives, and the relaxation keeps the starting symmetry unless such an order lowers it. All this is at 0 K, for perfectly ordered crystals, without zero-point energy, spin–orbit coupling or a Hubbard U. VASP gives the energies, forces and stresses, and our own optimiser moves the atoms and the cell, with the stress corrected for the finite cutoff."}, "structure": {"cell": {"a": 14.03, "c": 9.355}, "sites": [["Zn", "18f", 0.0175, 0.2096, 0.0842], ["Zn", "18f", 0.0228, 0.2145, 0.4183], ["Si", "18f", 0.0159, 0.2116, 0.7504], ["O", "18f", 0.0034, 0.3221, 0.7486], ["O", "18f", 0.0775, 0.2062, 0.8967], ["O", "18f", 0.0824, 0.2081, 0.6066], ["O", "18f", 0.1051, 0.2156, 0.2498]], "relaxed_in": "rev-vdW-DF2", "starting_structure": "a measured one from the Crystallography Open Database", "before_relaxation": {"space_group": "R-3", "cell": {"a": 13.948, "c": 9.315}, "sites": [["Zn", "18f", 0.0174, 0.2091, 0.0846], ["Zn", "18f", 0.0231, 0.215, 0.4186], ["Si", "18f", 0.0161, 0.2116, 0.7506], ["O", "18f", 0.0042, 0.322, 0.751], ["O", "18f", 0.0773, 0.2056, 0.8964], ["O", "18f", 0.0836, 0.2092, 0.6074], ["O", "18f", 0.106, 0.2164, 0.2505]]}}, "values": {"volume_Å3_per_atom": 12.66, "density_g_per_cm3": 4.18, "formation_energy_eV_per_atom": -2.146, "band_gap_eV": 2.8, "least_direct_gap_eV": 2.8, "magnetic_order": "none"}, "measured": ["Measured at an unlisted temperature: a = 13.948 Å and c = 9.315 Å (Klaska et al., Acta Crystallographica B, 1978; COD 9007627). The relaxed volume is 1.6% larger. In the measured cell, the relaxed fractional coordinates put every atom within 0.03 Å of its measured place."], "notes_on_the_results": {"notes": ["Relaxed Zn₂SiO₄: space group R-3, 42 atoms in the primitive cell, 12.66 Å³ per atom, 4.18 g/cm³", "Neighbours: Zn1 and Zn2 have 4 O at 1.95 to 1.99 Å [ZnO₄ tetrahedron, angles 104 to 117°]. Si has 4 O (1 at 1.64 and 3 at 1.65 Å) [SiO₄ tetrahedron]. O1, O2, O3 and O4 have 1 Si at 1.64 to 1.65 Å and 2 Zn at 1.95 to 1.99 Å. The shortest Zn–Si distance is 3.11 Å and Zn–Zn 3.13 Å.", "Formation energy: −2.146 eV per atom, from hcp Zn (space group P6_3/mmc), Si (space group Fd-3m) and O₂ molecules.", "Magnetism: no moments survive from a start with parallel spins.", "Band gap (rev-vdW-DF2): 2.80 eV, direct, at Γ."]}, "run_times": {"this_calculation": ["The learned potential PET-MAD, first guess at the structure, which DFT may not use (42 atoms): 16 s on 4 vCPUs (AMD EPYC).", "VASP, rev-vdW-DF2 single point, 2 runs (42 atoms): 5.3 min (3×3×3 k-mesh, spin-polarised, light settings) and 6.0 min (54 k-points) on 32 vCPUs (AMD EPYC).", "The learned potential PET-OMat, finite-difference Hessian to precondition DFT's relaxation (42 atoms): 14 s on 4 vCPUs (AMD EPYC).", "VASP, rev-vdW-DF2 relaxation (42 atoms, 3×3×3 k-mesh, 3 steps): 7.7 min on 32 vCPUs (AMD EPYC).", "VASP, rev-vdW-DF2 single point with band energies (42 atoms, 3×3×3 k-mesh, bands at 50 k-points): 11 min on 32 vCPUs (AMD EPYC).", "Together these used 16 vCPU-hours."]}}